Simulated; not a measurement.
{"formula": "PbS", "space_group": "Pm-3m", "property": "Seebeck coefficient against doping and temperature", "of": {"carriers": "holes"}, "method": {"name": "Boltzmann equation at a constant relaxation time, on HSE06's bands with spin–orbit coupling, as our own script fitted them to its levels and r²SCAN's", "program": "The DFT code and BoltzTraP2 26.3.1", "known_error": "In our tests on five undoped semimetals at 300 K, it had the wrong sign in two, and missed the measured coefficients by 8 to 79 μV/K, while it gave another, Fe₂VAl, a false gap of about 1 eV. In later tests with the DFT code on ScAs and WSi₂, whose bands overlap by over 1 eV, it had the right signs, and missed their small coefficients by up to 7 μV/K. Our only test on a doped crystal whose bands overlap by over 0.1 eV in r²SCAN was Cu₃SbSe₄, which is really a semiconductor, and there it missed measured coefficients by up to 370 μV/K."}, "notes": ["BoltzTraP2 interpolated the bands from 714 k-points that symmetry leaves distinct, and misses further points near the edges by about 12 meV.", "Each mass is that of one parabolic band with as many holes and the same conductivity or Seebeck coefficient. Those are of the holes alone, and count the undoped crystal's own among them.", "While one sign of carrier conducts, the coefficient depends on how the relaxation time changes with energy, and not on its length. The second set of values has scattering in proportion to the density of states, which in doped crystals missed measurements by more, nearly always falling short, and sometimes had the wrong sign. Among undoped semimetals it had the measured sign in CoSi, NbP, NbAs, TaAs and ScAs, but on r²SCAN's bands not in Fe₂VAl.", "Doping only moves the Fermi level in the static crystal's bands, which is crude at 10²¹ per cm³. Phonon drag and polarons are left out, and whether the crystal can be so doped or so heated isn't calculated."], "caution": "Some of these results are doubtful; see the notes after them.", "values": {"net_doping_per_cm3": [1e+18, 1e+19, 1e+20, 1e+21], "seebeck_coefficient_microvolt_per_K": {"300 K": [40, 40, 41, 43], "600 K": [71, 72, 73, 76], "900 K": [84, 85, 87, 93]}, "seebeck_coefficient_with_scattering_by_density_of_states_microvolt_per_K": {"300 K": [-22, -21, -16, 3], "600 K": [-74, -74, -70, -24], "900 K": [-76, -76, -75, -52]}, "conductivity_over_relaxation_time_1e18_per_ohm_m_s": {"300 K": [120, 120, 130, 180], "600 K": [120, 120, 130, 180], "900 K": [130, 130, 130, 180]}, "undoped_seebeck_coefficient_microvolt_per_K": {"300 K": 40, "600 K": 71, "900 K": 84}, "undoped_seebeck_coefficient_with_scattering_by_density_of_states_microvolt_per_K": {"300 K": -22, "600 K": -74, "900 K": -76}, "undoped_conductivity_over_relaxation_time_1e18_per_ohm_m_s": {"300 K": 120, "600 K": 120, "900 K": 130}, "undoped_carriers_of_each_sign_per_cm3": {"300 K": 7.4e+20, "600 K": 7.8e+20, "900 K": 8.3e+20}, "fermi_level_below_the_valence_band_top_eV": {"300 K": [0.11, 0.11, 0.12, 0.18], "600 K": [0.09, 0.09, 0.1, 0.16], "900 K": [0.06, 0.06, 0.07, 0.14]}, "conductivity_mass_in_electron_masses": {"300 K": [0.35, 0.35, 0.35, 0.36], "600 K": [0.36, 0.36, 0.36, 0.37], "900 K": [0.37, 0.37, 0.37, 0.38]}, "seebeck_mass_in_electron_masses": {"300 K": [2.8, 2.8, 2.8, 3.1], "600 K": [3.0, 3.0, 3.0, 3.1], "900 K": [2.9, 2.9, 3.0, 2.9]}, "highest_power_factor_over_relaxation_time_1e10_W_per_m_K2_s": {"300 K": 35, "600 K": 100, "900 K": 160}, "doping_at_that_power_factor_per_cm3": {"300 K": 1e+21, "600 K": 1e+21, "900 K": 1e+21}, "seebeck_coefficient_at_that_power_factor_microvolt_per_K": {"300 K": 43, "600 K": 76, "900 K": 93}, "overlap_of_these_bands_eV": 1.34}, "structure": {"cell": {"a": 3.637}, "sites": [["Pb", "1a", 0, 0, 0], ["S", "1b", 0.5, 0.5, 0.5]], "relaxed_in": "r²SCAN", "starting_structure": "a calculated one from the Materials Project"}, "ground_state": {"method": "r²SCAN", "program": "dft", "energy_above_hull_meV_per_atom": 265, "magnetic_order": "none"}, "notes_on_the_results": {"notes": ["The bands are r²SCAN's, corrected by a fit to HSE06's own levels at 62 k-points. Near the edges the fit misses a point that is left out of it by about 8 meV, on average.", "The bands have an overlap of 1.34 eV, against an overlap of 1.38 eV in r²SCAN with spin–orbit coupling. A narrow gap or an overlap can change much with the method, and these results with it.", "Within 0.3 eV of their top, the valence bands have maxima at a point near k = (0.18, 0.18, 0.17) (8 valleys) and at X (3 valleys, 0.03 eV lower). Here k is in the reciprocal axes of the conventional cell. Valleys with a barrier of under 15 meV between them count as one.", "If the real crystal has a gap, even HSE06 may leave it too narrow or closed, since the structure was relaxed without one, which can move the bonds that set it.", "The undoped crystal's own electrons and holes change the coefficient by 10 μV/K or more up to 10²¹ per cm³ at 300 K, up to 10²¹ at 600 K and up to 10²¹ at 900 K, and the second set's often at heavier doping and lower temperature too. Those values hang on the overlap, and on giving electrons and holes the same relaxation time.", "The undoped values hang on the overlap, and the coefficient above all on the assumption that electrons and holes have the same relaxation time. At 300, 600 and 900 K the two sets disagree even in its sign, so the bands alone don't settle it.", "The highest power factor is sought among the dopings of 10¹⁷ to 10²¹ per cm³ that give the coefficient the carriers' own sign, and leave the Fermi level within 0.5 eV of the overlap. At 300, 600 and 900 K it is still rising at one of those limits. At 300, 600 and 900 K its coefficient is under 100 μV/K in size, so the carriers' own conduction of heat would leave a poor thermoelectric.", "The remaining notes are on the crystal's structure and ground state.", "The crystal lies 265 meV per atom above another structure of this formula, a measured one (COD 9013402) in space group Fm-3m.", "Spin–orbit coupling takes the ground state's density of states at the Fermi level from 0.18 to 0.35 per eV per atom."]}, "run_times": {"this_property": ["r²SCAN+SOC single point with band energies, 7 runs (2 atoms, 11×11×11 k-mesh): from 7 s (bands at 14 k-points) to 17 s (bands at 269 k-points) on 4 vCPUs (AMD EPYC), summing to 77 s.", "Gaussian-process model of a hybrid's correction to the bands, 3 runs: 2 to 3 s each on 4 vCPUs (AMD EPYC), summing to 7 s.", "HSE06+SOC single point with band energies, 2 runs (2 atoms, 128 k-points, light settings): 14 s (bands at 28 k-points) and 16 s (bands at 20 k-points) on 16 vCPUs (AMD EPYC).", "BoltzTraP2, band interpolation and Boltzmann transport (2 atoms, 6 bands, 714 irreducible k-points): 32 s on 4 vCPUs (AMD EPYC).", "BoltzTraP2, band interpolation and search for valleys (2 atoms, 6 bands, 714 irreducible k-points): 29 s on 4 vCPUs (AMD EPYC).", "Together these used 18 vCPU-minutes."]}}